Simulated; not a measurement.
{"formula": "GaAl7O12", "space_group": "R-3", "property": "a calculation that gave no result", "of": {"calculation": "a search for hops in a learned potential", "settings": {"ion": "O", "by": "interstitial"}}, "method": {"name": "a search for hops in a learned potential, for the crystal as relaxed in r²SCAN", "program": "UPET 0.3.1, and the DFT code"}, "notes": ["The remaining notes are on the crystal's structure and ground state.", "The gap in r²SCAN is typically 20 to 30% too narrow, by our tests."], "structure": {"cell": {"a": 9.575, "c": 13.056}, "sites": [["Ga", "6c", 0, 0, 0.1435], ["Al", "6c", 0, 0, 0.3511], ["Al", "18f", 0.0017, 0.5011, 0.1475], ["Al", "18f", 0.0024, 0.5004, 0.3514], ["O", "18f", 0.0005, 0.347, 0.7513], ["O", "18f", 0.0025, 0.1565, 0.2523], ["O", "18f", 0.0138, 0.179, 0.5833], ["O", "18f", 0.0139, 0.8276, 0.0815]], "relaxed_in": "r²SCAN", "starting_structure": "an ordered model of a disordered alloy, made by putting other elements into a structure from the Materials Project or the Crystallography Open Database and relaxing it with the learned potential PET-OMat"}, "ground_state": {"method": "r²SCAN", "program": "dft", "energy_above_hull_meV_per_atom": 8, "magnetic_order": "none"}, "notes_on_the_results": {"notes": ["No barrier is given for interstitial O, since the search in the learned potential failed to reach the saddle of a hop that may decide the barrier, and a second search, in PET-OMat, gave no sound path either. So DFT had no sound path to calculate. The search ran in the learned potential PET-MAD, in a supercell of 80 atoms that repeats every 9.6 Å, with the crystal's lattice held. The interstitial and its saddles were then relaxed again in a cell of 320 atoms (14.1 Å), whose energies are given. The potential has no notion of charge. The interstitial can rest in several forms. Form A is at (0.29, 0.03, 0.12), with 2 Al at 1.87 to 1.92 Å and 1 O at 1.46 Å. Form B, which is 0.08 eV higher, is at (0.20, 0.07, 0.21), with 1 Al at 1.84 Å, 1 Ga at 2.00 Å and 1 O at 1.46 Å. Form C, which is 0.13 eV higher, is a pair of O atoms 1.47 Å apart that share one O4 site. Form D, which is 0.13 eV higher, is at (0.14, 0.44, 0.29), with 3 Al at 1.87 to 2.16 Å and 1 O at 1.46 Å. Form E, which is 0.10 eV higher, is at (0.42, 0.04, 0.06), with 2 Al at 1.74 to 1.90 Å and 1 O at 1.43 Å. Form F, which is 0.14 eV higher, is at (0.30, 0.53, 0.12), with 3 Al at 1.88 to 2.20 Å and 1 O at 1.46 Å. Form G, which is 0.24 eV higher, is at (0.61, 0.08, 0.06), with 2 Al at 1.73 to 1.97 Å and 1 O at 1.43 Å. Form H, which is 0.33 eV higher, is at (0.58, 0.11, 0.44), with 1 Al at 1.73 Å, 1 Ga at 2.01 Å and 1 O at 1.43 Å. Energies are counted from the interstitial's lowest form. The interstitial's lowest hops are one from form B to form G, in which 2 atoms move together, by 0.88 and 0.76 Å, with its saddle at 0.37 eV; one from form A to form E, in which 2 atoms move together, by 0.86 and 0.75 Å, at 0.38 eV; one from form C to form H, of 0.76 Å along ⟨−2 1 2⟩, at 0.54 eV; one from form A to form G, in which 2 atoms move together, by 2.10 and 0.88 Å, at 1.18 eV; one from form B to form E, in which 2 atoms move together, by 2.36 and 0.86 Å, at 1.19 eV. Of 80 candidate hops, 17 were followed to a saddle. As the potential relaxes them, without DFT, the hops that it followed to a saddle cross the crystal in all three directions at 1.36 eV, which is at best an upper limit. That figure doesn't count as a value. Halfway along, and roughly relaxed by the potential in the smaller cell, 4 hops whose saddles weren't reached lie at 0.08 eV (though its saddle is probably over 0.13), 0.13 eV, 0.35 eV and 0.43 eV. The search broke down there, so that is no result. 3 of their bands had their highest images at 44.19 eV, 26.17 eV and 0.78 eV when given up, which is no result either. The search was then repeated with PET-OMat as the potential. As the potential relaxes them, without DFT, the hops that it followed to a saddle cross the crystal in the ab plane at 1.09 eV, which is at best an upper limit. That figure doesn't count as a value. Halfway along, and roughly relaxed by the potential in the smaller cell, 3 hops whose saddles weren't reached lie at 0.08 eV (though its saddle is probably over 0.35), 0.51 eV and 0.70 eV. The search broke down there, so that is no result. Their bands had their highest images at 31.27 eV, 26.00 eV and 5.49 eV when given up, which is no result either. Every barrier, place, length and energy here, but the perfect crystal's, comes from structures that the learned potential relaxed and DFT didn't. Fixed settings of the search for hops, unless a run says otherwise: BFGS relaxes the defect's forms to 0.015 eV/Å or for 150 steps, whichever comes first. Each hop is first relaxed halfway along, in up to 5 of the roomiest ways past the atoms in between. Only hops that may bear on a barrier, and a few more, get a band, by one of those ways. Another way gets one only if its middle lies below that band's top, so a lower way can be missed. A band starts with 5 to 9 images between its ends, and has springs of 1 eV/Å² and the improved tangent. FIRE moves it to 0.3 eV/Å or for 25 steps, and then, with its top image climbing and looser limits for the others, to 0.04 eV/Å or for 80 steps. A band that passes a resting place is split there. A top image that hasn't settled is then moved on its own, by BFGS. A hop is given up if its ends relax to other places, if over 0.12 eV/Å is left on its top image, or if an atom jumps over 2.2 Å between images. In a larger cell BFGS relaxes each form and saddle to 0.01 eV/Å or for 110 steps, with a saddle kept from moving along its band. Any band still running 120 minutes into the search is stopped, and so is any relaxation at 180 minutes. Within one search, any second potential only recalculates the energies, with no atom moved, and its figures aren't given here."]}, "run_times": {"this_calculation": ["The learned potential PET-MAD, relaxations and nudged elastic bands for an interstitial's hops, then single points of the smaller cell in PET-OMat (81 atoms, at least 17 paths, minima and saddles relaxed again with 321 atoms): 2.1 h on 16 vCPUs (AMD EPYC).", "The learned potential PET-OMat, relaxations and nudged elastic bands for an interstitial's hops, then single points of the smaller cell in PET-MAD (81 atoms, at least 48 paths, minima and saddles relaxed again with 321 atoms): 91 min on 16 vCPUs (AMD EPYC).", "Together these used 57 vCPU-hours."]}}